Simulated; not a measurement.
{"formula": "Ag2SnCl4", "space_group": "I4_1/amd", "property": "Mössbauer parameters", "of": {"nucleus": "119Sn"}, "method": {"name": "r²SCAN+rVV10", "program": "dft", "known_error": "In our tests its isomer shifts missed 27 measured ones by 0.12 mm/s on average, and its splittings were typically a quarter off, and too large for tin(II)."}, "notes": ["The parameters are for atoms at rest. Velocities are for the γ ray of 23.87 keV. The splitting has the sign of eQVzz, for the excited level's tabulated quadrupole moment Q of −132 mb (Stone, IAEA, INDC(NDS)-0833, 2021).", "The isomer shift is against CaSnO₃ or SnO₂, from the density at the nucleus by a straight line that is fitted to the measured shifts of 27 sites. How well it ranks similar crystals hasn't been tested.", "Spin–orbit coupling is left out, which can move the gradients at and beside Sn. In our tests it moved some heavy elements' by next to nothing, and Bi's in Bi₂Se₃ by over half.", "The remaining notes are on the crystal's structure and ground state.", "r²SCAN+rVV10 puts Cu's and Ag's filled d levels too high, so such a compound's gap is typically 1 to 2 eV too narrow, and can close."], "values": {"sites": {"Sn": {"isomer_shift_mm_per_s": 4.35, "quadrupole_splitting_mm_per_s": -0.77, "Vzz_1e21_V_per_m2": 9.33, "asymmetry": 0, "Vzz_axis": "along c"}}}, "structure": {"origin_choice": 2, "cell": {"a": 8.869, "c": 8.459}, "sites": [["Ag", "8c", 0, 0, 0], ["Sn", "4b", 0, 0.25, 0.375], ["Cl", "16h", 0, 0.0612, 0.6945]], "relaxed_in": "r²SCAN+rVV10", "starting_structure": "a calculated one from the Alexandria database"}, "ground_state": {"method": "r²SCAN+rVV10", "program": "dft", "energy_above_hull_meV_per_atom": 43, "magnetic_order": "none"}, "notes_on_the_results": {"notes": ["By Löwdin's projections, Sn's valence shell holds 1.97 s and 1.30 p electrons, of which the p orbital along the axis of Vzz holds 0.38 electrons, and the two across it 0.46 each on average. These counts move charge from anions to cations, so they compare only between sites with like neighbours, and to about 0.03 electron. In our tests an imbalance of under 0.2 electron followed the gradient poorly. In a few test crystals an s electron was worth about +3.6 mm/s of shift, and a p electron −0.4."]}, "run_times": {"this_property": ["r²SCAN+rVV10 single point with electric field gradients (14 atoms, 5×5×5 k-mesh): 25 s on 4 vCPUs (Intel Xeon).", "r²SCAN+rVV10 single point (14 atoms, 5×5×5 k-mesh): 33 s on 4 vCPUs (Intel Xeon).", "Together these used 3.9 vCPU-minutes."]}}